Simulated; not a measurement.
{"formula": "La4Cu3Sb8", "space_group": "P-4m2", "property": "plasma frequency and Fermi velocity", "method": {"name": "r²SCAN+rVV10", "program": "The DFT code and BoltzTraP2 26.3.1", "known_error": "In our tests on 28 metals, its plasma frequencies missed the measured ones by 13% in the median and were mostly too high, most of all in the magnets Fe and FeSn, at 1.7 and 2.6 times the measured."}, "notes": ["BoltzTraP2 interpolated the bands from 6622 irreducible k-points. The sums over the Fermi surface are at 300 K, without spin–orbit coupling. The plasma frequency is Drude's, unscreened. All electrons are taken to have one mean free path λ, which isn't calculated. Correlations that make electrons heavier are left out."], "values": {"plasma_frequency_eV": 4.21, "rms_fermi_velocity_1e5_m_per_s": 7.34, "resistivity_times_mean_free_path_1e-16_ohm_m2": 23.7, "lowest_plasma_frequency_eV": 0.96, "highest_plasma_frequency_eV": 5.11, "resistivity_times_mean_free_path_along_best_axis_1e-16_ohm_m2": 16.3, "resistivity_times_mean_free_path_along_worst_axis_1e-16_ohm_m2": 229}, "structure": {"cell": {"a": 4.386, "c": 20.33}, "sites": [["La", "2g", 0, 0.5, 0.1266], ["La", "2g", 0, 0.5, 0.6158], ["Cu", "1a", 0, 0, 0], ["Cu", "1b", 0.5, 0.5, 0], ["Cu", "1c", 0.5, 0.5, 0.5], ["Sb", "2e", 0, 0, 0.2544], ["Sb", "2f", 0.5, 0.5, 0.2552], ["Sb", "2g", 0, 0.5, 0.4356], ["Sb", "2g", 0, 0.5, 0.9264]], "relaxed_in": "r²SCAN+rVV10", "starting_structure": "a calculated one from the Alexandria database"}, "ground_state": {"method": "r²SCAN+rVV10", "program": "dft", "energy_above_hull_meV_per_atom": 3, "magnetic_order": "none"}, "notes_on_the_results": {"notes": ["The plasma frequency is 5.11 eV in the ab plane and 0.96 along c, with a root mean square of 4.21. On their own k-mesh, these sums have 0.33 states per eV and atom at the Fermi level.", "The resistivity times λ is 16.3 × 10⁻¹⁶ Ω m² in the ab plane and 229 along c, with a harmonic mean of 23.7."]}, "run_times": {"this_property": ["r²SCAN+rVV10 single point with band energies, 21 runs (15 atoms, 128 k-points): from 28 s (bands at 70 k-points) to 3.6 min (bands at 807 k-points) on 16 vCPUs, summing to 44 min.", "BoltzTraP2, band interpolation and Boltzmann transport, 6 runs (15 atoms, 10 bands): from 3 s (40 irreducible k-points) to 42 s (2,420 irreducible k-points) on 4 vCPUs (AMD EPYC), summing to 67 s.", "BoltzTraP2, band interpolation and Boltzmann transport (15 atoms, 10 bands, 6,622 irreducible k-points): 3.0 min on 32 vCPUs (AMD EPYC).", "Together these used 13 vCPU-hours."]}}